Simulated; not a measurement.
{"formula": "Sc2SnP", "space_group": "R-3m", "property": "optical response and colour of a metal", "method": {"name": "r²SCAN", "program": "dft", "known_error": "In our tests on 21 metals, its reflectance near 633 nm missed the measured one by 4 percentage points in the median, but by 19 to 28 in copper, TiN and AuAl₂, and in an earlier test by 38 in VN."}, "notes": ["The spectrum is that of independent particles, without local fields or spin–orbit coupling. The free electrons' damping isn't calculated, but taken as 0.1 eV. The transitions between bands are smeared by 0.1 eV, and their lifetimes, which would smooth peaks and dips, are left out.", "A reflectance is a flat surface's at normal incidence, and the colour is that of its mirror reflection in daylight. They and ε are means over polarisations. The film is free-standing and has that mean ε, and the sunlight is AM1.5G. The sphere is far smaller than the wavelength, and a value for a range is a mean over photon energy. The dip is the lowest clear local minimum from 390 to 750 nm, and its place is only rough.", "The lowest plasmon is taken as the first energy at which ε₁ rises through zero with an ε₂ under 2, or under 5 if that zero is sharp. The strongest peak of energy loss can lie far higher. Over 8 eV ε₁ often grazes zero, so the plasmon can be many eV wide, and another zero could have counted. Its energy hasn't been tested against measurement."], "values": {"unscreened_plasma_energy_of_free_electrons_eV": 3.63, "least_unscreened_plasma_energy_over_polarisations_eV": 2.28, "polarisation_of_plasmon_and_onset": "across c", "lowest_plasmon_eV": 15.86, "interband_onset_eV": null, "reflectance_percent": {"450 nm": 46, "550 nm": 45, "633 nm": 50, "650 nm": 52}, "permittivity_at_633_nm": {"ε1": 1.0, "ε2": 11}, "dip_in_reflectance": {"wavelength_nm": 580, "reflectance_percent": 43}, "interband_ε2": {"0.5 eV": 25, "0.75 eV": 25, "1 eV": 26, "1.25 eV": 28, "1.5 eV": 27, "2 eV": 11, "3 eV": 14, "5 eV": 6.9}, "colour_CIELAB": {"L*": 73, "a*": 1, "b*": 0, "C*": 1}, "sunlight_absorbed_by_an_opaque_piece_percent": 47, "daylight_through_a_10_nm_film_percent": 31, "width_of_hyperbolic_range_eV": 0.0, "absorption_of_a_small_sphere_in_water_um2_per_um3": {"400 to 700 nm": 16, "700 to 1350 nm": 4.7}, "mean_interband_ε2_from_800_to_2500_nm": 26}, "structure": {"cell": {"a": 3.686, "c": 22.125}, "sites": [["Sc", "6c", 0, 0, 0.2331], ["Sn", "3a", 0, 0, 0], ["P", "3b", 0, 0, 0.5]], "relaxed_in": "r²SCAN", "starting_structure": "a calculated one from the Alexandria database"}, "ground_state": {"method": "r²SCAN", "program": "dft", "energy_above_hull_meV_per_atom": 31, "magnetic_order": "none"}, "notes_on_the_results": {"notes": ["The free electrons' plasma energy is 3.63 eV (4.1 across c and 2.3 along c). The plasmon is given for light polarised across c, where the crystal conducts best. That polarisation's ε₁ first rises through zero at 0.74 eV, but with an ε₂ of 34 that is too damped to count as a plasmon. The lowest zero that is sharp, or has little loss, is the plasmon at 15.86 eV.", "Up to 8 eV, the mean ε₂ of the transitions between bands has local peaks of 28 at 1.2 eV and 16 at 2.4 eV. For light polarised across c, the ε₂ of the transitions between bands is already over 1 at 0.3 eV, the lowest energy that is looked at, so no onset is given. A clear window, in which it stays under 1 just above the plasmon, is looked for only where the plasmon lies under 5 eV.", "At 633 nm, by axis, ε is −5.0 + 11i across c and 13 + 11i along c. Depending on the polarisation, it reflects 55% across c and 40% along c, a contrast of 15 points.", "Between 0.5 and 5 eV, a small sphere of it in water absorbs with its most prominent peak at 2.04 eV, where its cross-section for each volume is 16 μm² per μm³ and ε is −2.3 + 10i for the polarisation that absorbs most. By 5 eV that cross-section has risen further, to 66. The sphere's plasmon needs ε₁ near −3.5 and a small ε₂.", "From 3.06 eV to 4.42 eV, ε₁ is negative for one polarisation and positive for another, and that is the widest of several such stretches. But to count as hyperbolic it has to be larger in size than ε₂ in both, and no such range is 0.05 eV wide. Within that stretch it comes nearest at 4.10 eV, where ε is −2.3 + 7.0i across c and 3.4 + 11i along c."]}, "run_times": {"this_property": ["r²SCAN single point with independent-particle optics (4 atoms, 722 k-points, 361-point k-mesh for the optics, 57 bands, k·p interpolation between the k-points): 31 s on 4 vCPUs (AMD EPYC)."]}}